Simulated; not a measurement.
{"film": "hydrogenated amorphous carbon (a-C:H) with 36% H", "guest": "Li", "charge": "+1", "method": "Plane-wave PAW DFT in our DFT code, at Γ, in fixed periodic cells with one added atom of the guest. Many starts were proposed by a learned potential, and r²SCAN found every structure here, with a cutoff of 330 eV, coarse grids and a held total spin. Energies are single points at those structures, with a free spin and the program's search for lower electronic states, in r²SCAN, r²SCAN+rVV10 and PBEsol at 570 eV, and in HSE06 and DD-PBE0 at 510 eV. (The cutoffs are smooth, and the program's warnings quote their upper ends, 10% higher.) Another method may prefer another site, spin or path than r²SCAN's. DD-PBE0 is PBE0 with 1/ε∞ of exact exchange, here 0.27. A full shell with a wide gap was tested for a magnetic state only in r²SCAN. There is no spin–orbit coupling, and no thermal or zero-point term. A cell's highest filled and lowest empty Kohn–Sham levels are given where they lie at the guest, shifted for its images, which can put them outside the gap.", "cells": "The film is modelled by 5 periodic cells, with no surface, which were chosen from 12 for a low energy and a wide gap. Each was built from chosen groups, with no dangling bond, by Wooten, Winer and Weaire's bond switching on our own rough springs, at a chosen 1.75 g/cm³, so its chemistry is assumed, and a deposited film has more defects. The learned potential PET-MAD-S 1.6 then relaxed each, with or without a brief anneal, and kept whichever of 20 or more local disturbances lowered it, and r²SCAN+rVV10 relaxed it to zero stress. This record uses 2 of them.", "check_against_measurements": "This film and charge haven't been checked. In the method's main check, which it missed, singly charged ions' barriers in SiO₂ and As₂Se₃ were about a quarter too low. Six looser comparisons were from 56% too low to 31% too high, and four disputed or doubtful measurements were missed by factors of 2 to 9.", "known_errors": "Cells' barriers scatter by a median 21% of their mean. A missed chain leaves a barrier too high, and a missed site too low. Searched twice as hard from another seed, 11 barriers under 2.8 eV moved by a mean of 7% (37% at worst). Higher ones are usually too high: 11 moved by a mean of 12% (39% at worst), mostly downwards. The RPA, at r²SCAN's structures, differed from 113 full shells' barriers by a mean of 4%, and VASP's r²SCAN from 14 barriers by 1%. In cells four times as large, 9 barriers at charge +1 moved by a mean of 1.4%, and 3 other saddles weren't found again. Real films have rarer and deeper traps, and other defects, than a few small cells do.", "film_alone": {"atoms_in_a_cell": {"C": 96, "H": 54}, "density_g_per_cm3": 1.75, "r²SCAN_permittivity_at_Γ_as_a_median_of_three_cells": {"static": 3.82, "optical": 3.73}, "gap_at_Γ_eV": {"r²SCAN": 2.42, "r²SCAN+rVV10": 2.41, "PBEsol": 2.22, "HSE06": 3.15, "DD-PBE0": 4.03}}, "definitions": "A cell's barrier is the highest top on the lowest chain of hops found that takes the guest from its lowest site to a site at least 10 Å away, and counts from the lowest site. The search, in r²SCAN, pulled the guest from the low sites in many directions, ran elastic bands between some of them, converged the saddles that mattered, and relaxed to both sides of each. The other methods were run only at the first site and r²SCAN's one or two highest tops, so they can miss their own highest. It's that atom's own barrier, with no field and no other defect. The charge is the whole cell's, and the barrier has no correction for its images. The film's strain energy is that of its atoms as they stand, with the guest taken away, over the untouched film. Its lasting change compares the last site with the first, each emptied and relaxed. Two of the film's atoms count as bonded up to 0.33 Å over their covalent radii's sum, unless both are Si, Ge, B or P and they share two or more N, O or C neighbours. A bond is listed as broken or made only if their distance also changes by over 0.5 Å, and a metal's contacts with metals, Si or Ge aren't listed.", "this_charge's_mean_energy_over_the_stablest_at_mid-gap_eV": {"r²SCAN": 0.14, "HSE06": 0.0}, "mean_barrier_eV": {"r²SCAN": 1.05, "r²SCAN+rVV10": 1.03, "PBEsol": 1.07, "HSE06": 1.12, "DD-PBE0": 1.13}, "methods_spread_percent_of_r²SCAN's": 10, "methods_agree_on_the_cells'_order": true, "rates": {"about": "log₁₀ of the rate a second of such a move, from each method's mean barrier, with an assumed prefactor of 10¹³ a second, no field, and the film and the charge unchanged. An error of 0.2 eV is 1.5 powers of ten at 400 °C.", "100 °C": {"r²SCAN": -1.2, "r²SCAN+rVV10": -0.9, "PBEsol": -1.5, "HSE06": -2.1, "DD-PBE0": -2.3, "r²SCAN's_slowest_and_fastest_cells": [-1.7, -0.6]}, "400 °C": {"r²SCAN": 5.1, "r²SCAN+rVV10": 5.3, "PBEsol": 5.0, "HSE06": 4.6, "DD-PBE0": 4.5, "r²SCAN's_slowest_and_fastest_cells": [4.8, 5.5]}}, "by_cell": {"cell 1": {"search": "116 pulls and 7 bands met 25 sites and 13 converged saddles, in 4,540 force calls, of which the last 3,690 gained little or nothing.", "barrier_eV": {"r²SCAN": 1.09, "r²SCAN+rVV10": 1.08, "PBEsol": 1.12, "HSE06": 1.16, "DD-PBE0": 1.17, "RPA on r²SCAN's orbitals, at Γ only, with a screening cutoff of 400 eV": 1.08}, "r²SCAN": {"lowest_site": {"film's_bonds_changed": "none", "neighbours_Å": "C 2.27, C 2.30, C 2.38, C 2.43", "guest's_Bader_charge_e": 0.91, "cell's_moment_μB": 0, "film's_strain_energy_eV": 0.04, "atoms_within_3.6_Å_of_the_guest_xyz": "C -1.75 -0.30 -1.41; C 1.47 0.32 -1.74; C 1.16 -1.82 1.01; C 0.35 -1.36 1.98; C -1.07 0.69 -2.22; H -0.71 2.41 0.53; H -0.72 -1.56 1.92; C -1.23 -1.53 -1.68; C 2.07 -0.83 -1.39; C 0.26 0.12 -2.66; C 0.80 -2.72 -0.18; C -2.79 0.19 -0.54; C 1.20 -2.05 -1.61; H 1.96 1.28 -1.66; C 0.03 -1.45 -2.52; H -1.30 0.33 2.64; H 2.22 -1.66 1.16; H 1.88 2.42 0.68; H -3.18 -0.46 0.24; H -2.33 1.51 1.64; C -0.61 -3.21 -0.15; C -1.56 -2.78 -1.00; C 0.92 -0.83 3.28; H 0.27 2.86 -2.12; C -3.20 1.48 -0.63"}, "highest_top": {"distance_from_the_lowest_site_Å": 5.2, "film's_bonds_changed_since_then": "none", "neighbours_Å": "H 1.93, H 1.96, H 2.16", "guest's_Bader_charge_e": 0.93, "cell's_moment_μB": 0, "film's_strain_energy_eV": 0.21, "atoms_within_3.6_Å_of_the_guest_xyz": "H 0.00 0.32 1.90; H 1.81 0.13 0.74; H -2.16 0.13 -0.03; C -0.51 -0.57 2.27; H 0.73 2.27 1.14; C 2.58 0.61 0.12; H -1.90 -1.02 -1.93; C 2.11 1.95 -0.42; H 2.86 -0.08 -0.68; C 1.21 2.68 0.25; C 0.10 -1.77 2.44; C -3.22 -0.14 0.19; H -0.49 -0.85 -3.21; C 1.45 -2.22 2.30; C -3.15 -1.15 1.30"}, "hops": [{"top_eV": 1.0, "neighbours_at_the_top_Å": "H 1.89", "next_site_eV": 0.77, "neighbours_there_Å": "H 1.98, C 2.23, C 2.29", "guest_moves_Å": 4.6, "film's_largest_move_Å": 0.2}, {"top_eV": 1.09, "neighbours_at_the_top_Å": "H 1.93, H 1.96, H 2.16", "next_site_eV": 0.35, "neighbours_there_Å": "C 2.23, C 2.31, C 2.39", "guest_moves_Å": 4.9, "film's_largest_move_Å": 0.2, "lesser_sites_passed": 1}, {"top_eV": 1.04, "neighbours_at_the_top_Å": "H 2.04, H 2.08, H 2.17", "next_site_eV": 0.61, "neighbours_there_Å": "H 2.08, C 2.28, C 2.29, C 2.33", "guest_moves_Å": 5.6, "film's_largest_move_Å": 0.1, "lesser_sites_passed": 2}, {"top_eV": 0.85, "top_is": "a site with next to no barrier beside it", "neighbours_at_the_top_Å": "H 2.00, H 2.02, C 2.21, C 2.36", "next_site_eV": 0.0, "neighbours_there_Å": "C 2.27, C 2.30, C 2.38, C 2.43", "guest_moves_Å": 4.2, "film's_largest_move_Å": 0.1, "lesser_sites_passed": 1}], "film's_bonds_changed_at_the_end": "none", "lasting_change_in_the_film_eV": 0.0}}, "cell 2": {"search": "136 pulls and 12 bands met 21 sites and 12 converged saddles, in 5,561 force calls, of which the last 3,674 gained little or nothing.", "barrier_eV": {"r²SCAN": 1.01, "r²SCAN+rVV10": 0.99, "PBEsol": 1.03, "HSE06": 1.07, "DD-PBE0": 1.08}, "r²SCAN": {"lowest_site": {"film's_bonds_changed": "none", "neighbours_Å": "H 1.97, H 2.17, C 2.21, C 2.28, C 2.28, C 2.31", "guest's_Bader_charge_e": 0.89, "cell's_moment_μB": 0, "film's_strain_energy_eV": 0.07, "atoms_within_3.6_Å_of_the_guest_xyz": "H 1.93 -0.27 -0.28; H 0.05 -1.86 1.11; C 0.38 1.89 -1.06; C -0.83 -0.23 2.11; C -2.03 -0.66 -0.81; H 0.12 -0.26 -2.29; C -0.97 1.89 -0.93; C -1.42 -1.86 -0.84; C 0.14 0.66 2.44; C -1.35 2.14 0.45; H -2.00 -0.06 -1.70; C -0.52 -1.75 2.04; C -0.22 2.50 1.12; C 0.95 2.59 0.16; C 2.76 -0.20 0.43; C -2.33 0.21 1.66; H 0.88 1.87 -2.02; H -1.67 1.77 -1.75; C -2.95 -0.39 0.31; C 0.31 -1.25 -2.72; C 2.56 0.81 1.51; C -0.72 -2.20 -2.11; C 1.59 0.40 2.68; H 2.89 -1.20 0.86; C 1.76 -1.57 -2.31; C -2.53 1.73 1.30; C 2.26 2.26 0.95; C -0.07 2.19 2.60; C -1.85 -2.94 0.24; H 1.79 -0.64 2.95; H 1.89 -2.49 -1.74; C -1.85 -2.51 1.79"}, "highest_top": {"distance_from_the_lowest_site_Å": 7.5, "film's_bonds_changed_since_then": "none", "neighbours_Å": "H 1.96, H 2.02, H 2.03, H 2.17, C 2.23, C 2.37", "guest's_Bader_charge_e": 0.93, "cell's_moment_μB": 0, "film's_strain_energy_eV": 0.13, "atoms_within_3.6_Å_of_the_guest_xyz": "H -0.87 -0.99 1.46; H 0.86 -0.18 1.81; H 0.32 0.70 -1.87; H 1.87 -1.05 -0.32; C 1.14 -1.87 -0.39; C 0.23 -1.92 -1.37; H 0.18 -1.15 -2.13; H -2.27 -1.57 -0.07; C -1.04 -2.05 1.62; C 1.02 1.41 -2.35; H 1.43 2.59 0.33; C 0.86 -0.55 2.85; C 2.22 1.79 -1.49; C -2.02 -2.48 0.48; C 2.30 2.34 -0.29; C 1.25 -3.00 0.57; C 0.27 -2.82 1.82; H 0.40 2.28 -2.61"}, "hops": [{"top_eV": 0.92, "neighbours_at_the_top_Å": "H 1.65, H 1.87, H 1.92, H 1.96, C 2.36, C 2.38", "next_site_eV": 0.49, "neighbours_there_Å": "C 2.23, C 2.29, C 2.35, C 2.42", "guest_moves_Å": 5.9, "film's_largest_move_Å": 0.1, "lesser_sites_passed": 1}, {"top_eV": 1.01, "neighbours_at_the_top_Å": "H 1.96, H 2.02, H 2.03, H 2.17, C 2.23, C 2.37", "next_site_eV": 0.08, "neighbours_there_Å": "H 2.00, C 2.17, C 2.19, C 2.33, C 2.36, C 2.38", "guest_moves_Å": 6.5, "film's_largest_move_Å": 0.1, "lesser_sites_passed": 2}], "film's_bonds_changed_at_the_end": "none", "lasting_change_in_the_film_eV": 0.0}}}, "run_times": ["further relaxations at one charge, in r²SCAN at the searches' cutoff, in our DFT code, 2 runs (151 atoms): 826 to 2,785 s each on 8 vCPUs (AMD EPYC, Intel Xeon).", "a stretch of the search for hops, in r²SCAN at the searches' cutoff, in our DFT code, 2 runs (151 atoms): 2,943 to 7,224 s each on 16 vCPUs (AMD EPYC, AMD EPYC 9755).", "single points in r²SCAN, with the search for lower states, in our DFT code, 5 runs (150 to 151 atoms): 97 to 472 s each on 8 vCPUs (AMD EPYC, Intel Xeon).", "single points in r²SCAN, then r²SCAN+rVV10, then PBEsol, with the search for lower states, in our DFT code, 6 runs (151 atoms): 54 to 173 s each on 8 vCPUs (AMD EPYC, Intel Xeon).", "single points in HSE06, then DD-PBE0, with the search for lower states, in our DFT code, 6 runs (151 atoms): 14 to 28 s each on one H100.", "relaxations of the film with the guest taken out, in r²SCAN at the searches' cutoff, in our DFT code, 2 runs (150 atoms): 168 to 213 s each on 4 vCPUs (Intel Xeon).", "single point with r²SCAN, then the RPA, in our DFT code, 3 runs (151 atoms): 27 to 31 s each on one H100."]}